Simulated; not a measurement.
{"fragment": "RuO3", "formula": "RuO3", "covered_by": "C*, 4 in the cell, or 3.9 a nm²", "face": "Ru(0001)", "about": "Part of a network of reactions for the thermal atomic layer deposition of Ru on itself. The slab was cut from the crystal at rev-vdW-DF2's lattice (a = 2.711, c = 4.276 Å), and is 6.4 Å thick, with its lowest 50% of atoms held. In rev-vdW-DF2's tests of this slab with Cl, CO and an adatom, a finer k-mesh than the energies' moved an energy of adsorption by up to 0.01 eV (0.5%), a wider cell (where the site was the same) by 0.01 eV (0.6%), and more held layers by 0.07 eV (3.3%), where the percentages are of those energies' mean size.", "method": "Plane-wave PAW DFT in our DFT code. rev-vdW-DF2 made the structures and vibrations, from starts that learned potentials proposed, and r²SCAN+rVV10, optB88-vdW and RPBE are single points on those structures. optB88-vdW is close kin to rev-vdW-DF2, so their agreement shows little. RPBE has no dispersion, so it binds large fragments too weakly, to the slab and to each other. A star marks what is adsorbed. Energies are electronic, with no zero-point energy unless they say so. PET-MAD ran with D3 dispersion. The slab is Ru64, with its lowest 32 atoms held, in a cell of 1.02 nm² by 22.5 Å, with a dipole correction. Its k-mesh is 2×2 shifted for structures and 3×3 shifted for energies, which are extrapolated from a Gaussian smearing of 0.2 eV. Each energy had a search for lower electronic states. rev-vdW-DF2's also tested for a magnet, and the other methods have spin only where it found one. In a bond or a structure the slab's atoms are marked (s) and the layer's (l), and z is from the slab's highest atom under the layer alone. Atoms count as bonded within 1.22 times the sum of their covalent radii plus 0.1 Å, and hollows of different stacking aren't told apart. Wavenumbers are with the slab held still, so by the reduced mass the stretch of a bond to one of its atoms is too low, by up to about half where that atom is much the lighter. The layer is held still too, so the stretch of a heavy atom's bond to one of its light atoms can be several times too low. The layer's copies are spectators, and whatever the equation names is added to them. Every structure has that same count, which stay whole on the slab but are arranged anew, and its energy is taken against the layer alone, as its own search arranged it, which needn't be the lowest way. What is added can squeeze the spectators into the rest of a small cell, which can cost more than on a wide face at this coverage. Only a metal atom that is added, bare or in a complex, may bond to spectators, and not if one of its ligands is their like. Any other bond to one counts as another species, and so as another step. Whether such a layer would form, or last at a process's temperature, isn't tested here.", "the_layer_alone_in_rev-vdW-DF2": {"copies_by_their_bonds": {"C to 3 Ru": 4}}, "known_errors": ["Against 9 binding energies of H, O and small molecules on Ru, Rh and Ir, derived from measurements, the mean absolute error was 0.33 eV (29% of the mean size) in rev-vdW-DF2, 0.49 (43%) in r²SCAN+rVV10, 0.33 (29%) in optB88-vdW and 0.29 (25%) in RPBE. In rev-vdW-DF2, all of them were too strong. RPBE's error is mostly that of NH₃ and two alkanes, which it binds too weakly or not at all. In rev-vdW-DF2, 7 differences between them of over 0.2 eV (0.61 on average) were 25% off, and 100% had the right sign. So rev-vdW-DF2 missed our pass mark (0.2 eV and 25%, with differences under 50% off and 85% right in sign). Trends between faces are barely tested. No measured case had a halogen, a precursor or a large ligand, or was on Mo or a compound.", "In all 26 whole reactions that were checked against tabulated enthalpies (of metal halides, carbonyls and RuO₄), all four methods put the way from the gaseous precursor to the film too far uphill, by a mean 1.6 to 1.9 eV a molecule (47% to 57% of the mean size). Their spread doesn't show this error, and how it's shared among the steps is unknown.", "That check is of clean faces. Among spectators only two values were checked, water's binding among O on Ru and CO's barrier to burning among O on Rh (with 0.44 of a layer, against the measured 0.5), and the mean absolute error was 0.18 eV (20% of the mean size) in rev-vdW-DF2, 0.33 (37%) in r²SCAN+rVV10, 0.18 (21%) in optB88-vdW and 0.27 (30%) in RPBE. These are too few for a pass.", "A lower arrangement may exist. A fragment that is no step's reactant has seldom had such a start.", "Of 161 random states and tops on covered faces, a search twice as long from another seed found one lower by over 0.1 eV for 29 (18%), by 1.12 eV at most, and only a higher one for 25. It found one for 1 of the 2 that had none.", "In 14 random cases with no spin in the narrower cells, VASP's r²SCAN+rVV10 gave the saddles' heights over their two ends within 0.008 eV of this program's on average (1.0% of their mean size), and 0.04 eV at worst."], "search": "The learned potential PET-MAD relaxed 56 starts, and then 32 changes to the lowest. Some were set aside, as it broke up (4 starts); it bonded to a spectator (2 starts). Another learned potential relaxed the lowest again. DFT relaxed 5 of the proposed structures.", "reaction": "RuO3(g) → RuO3*", "its_energy_eV": {"covered": {"rev-vdW-DF2": -3.91, "r²SCAN+rVV10": -4.46, "optB88-vdW": -3.86, "RPBE": -2.44, "range": "2.02 eV, 55% of their mean size (0.60 eV without RPBE)", "signs": "agree"}, "clean": {"rev-vdW-DF2": -4.93, "r²SCAN+rVV10": -5.59, "optB88-vdW": -4.88, "RPBE": -3.56}}, "rise_from_the_clean_face_eV": {"rev-vdW-DF2": 1.02, "r²SCAN+rVV10": 1.14, "optB88-vdW": 1.02, "RPBE": 1.12, "range": "0.12 eV, 11% of their mean size (0.12 eV without RPBE)", "signs": "agree"}, "in_rev-vdW-DF2": {"bonded": "Ru to 3 Ru; O to 1 Ru (×3)", "bonded_on_the_clean_face": "Ru to 3 Ru; O to 1 Ru (×3)", "bonds_to_the_slab_Å": {"Ru1–Ru(s)": [2.57, 2.59, 2.6], "O2–Ru(s)": [2.03], "O3–Ru(s)": [2.03], "O4–Ru(s)": [2.03]}, "own_bonds_Å": {"Ru1–O2": 1.81, "Ru1–O3": 1.81, "Ru1–O4": 1.81}, "bader_charge_e": -1.03, "bader_charges_e": {"Ru1": 1.28, "O2": -0.77, "O3": -0.77, "O4": -0.77}, "work_function_eV": {"the_layer_alone": 5.69, "with_it": 5.72}, "wavenumbers_cm-1": "96 100 117 205 210 214 350 352 366 702 704 719", "to_the_nearest_spectators_Å": ["O2–C(l) 3.29", "O3–C(l) 3.30", "O4–C(l) 3.34"], "structure_Å": "Ru1 0.00 0.00 2.04; O2 1.62 0.80 2.04; O3 -0.10 -1.81 2.04; O4 -1.50 1.01 2.06; Ru(s) -0.02 -1.63 0.02; Ru(s) -1.38 0.87 0.05; Ru(s) 1.44 0.77 0.02; C(l) 1.37 3.92 1.01; C(l) 2.73 -3.15 1.01; C(l) -4.02 -0.92 1.03"}, "doubts": ["Some of these results are doubtful; see the notes after them."], "notes_on_the_results": {"doubts": ["In rev-vdW-DF2 1 of 5 starts of RuO3* didn't stay as they were. The lowest of those became RuO2* + O*, 0.30 eV below the given state, which may be short-lived."]}, "run_times": ["a search for a fragment's layers with the learned potential PET-MAD (84 atoms): 787 s on 16 vCPUs (AMD EPYC).", "anneals by molecular dynamics, and relaxations with a learned potential, and not DFT (68 atoms): 75 s on one shared H100.", "relaxations with a learned potential, and not DFT, 2 runs (68 to 72 atoms): 1 s each on one shared H100.", "rev-vdW-DF2 relaxation of a slab in our DFT code, 10 runs (68 to 72 atoms): 25 to 211 s each on 16 vCPUs (AMD EPYC, Intel Xeon).", "rev-vdW-DF2 single point on a slab in our DFT code, with a search for lower electronic states, 4 runs (68 to 72 atoms): 25 to 773 s each on 16 vCPUs (AMD EPYC, Intel Xeon).", "a search for a fragment's poses with the learned potential PET-MAD (68 atoms): 134 s on 16 vCPUs (AMD EPYC).", "a search for a fragment's poses among spectators with the learned potential PET-MAD (72 atoms): 122 s on 16 vCPUs (AMD EPYC).", "r²SCAN+rVV10 single point on a slab in our DFT code, with a search for lower electronic states, 2 runs (68 to 72 atoms): 135 to 159 s each on 16 vCPUs (AMD EPYC).", "optB88-vdW single point on a slab in our DFT code, with a search for lower electronic states, 2 runs (68 to 72 atoms): 33 to 47 s each on 16 vCPUs (AMD EPYC).", "RPBE single point on a slab in our DFT code, with a search for lower electronic states, 2 runs (68 to 72 atoms): 31 to 43 s each on 16 vCPUs (AMD EPYC).", "rev-vdW-DF2 force constants of an adsorbate by finite differences in our DFT code (72 atoms): 332 s on 16 vCPUs (AMD EPYC)."]}